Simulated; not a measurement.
{"material": "amorphous SiO₂/largely crystalline HfO₂ with an oxide layer of 50% Dy and 50% Sn", "family": "dipole layers between amorphous silica and largely crystalline hafnia", "design": {"dopant": "Sn", "codopant": "Dy", "share": 50}, "added_cations_1e14_per_cm2": {"Dy": 3.63, "Sn": 3.63}, "method": "Learned potentials made this structure. NEP89 quenched the two films, and PET-MAD relaxed them, and then, with every mass set to 25 u, melted the middle of the stack at 5000 K, held it at 3200 K for 4.5 ps, cooled it to 1400 K in 9 ps and then to 100 K, and relaxed it. r²SCAN in our DFT code at 500 eV (PAW, Γ point, dipole correction) then relaxed it for up to 12 steps, towards 0.12 eV/Å. Atoms tagged 0 stayed where the potentials put them, and those tagged 2 moved as one body. The undoped stacks' and crystalline oxides' values were calculated beforehand in our DFT code, with the same PAW files. A threshold shift is the vacuum step of a blank, which is the same stack with a layer of HfO₂, less this stack's. The learned potential is poor for open 4f shells, so it melted Y in place of Dy, and only the DFT relaxation tells the two apart. There Dy is trivalent, with its 4f electrons held in the core, so their levels are left out of the gap.", "check_against_measurements": "This method missed its check: for six elements, differences between mean shifts were 0.32 V off, where 0.25 was allowed and predicting no change gives 0.44. That supports a large change's direction, and not its size. The other quantities are unchecked. Measured with Dy alone, in other stacks: about −0.25 V from a 1 nm cap, of which an unknown share reached the interface (Van Elshocht et al., Journal of Vacuum Science and Technology B 27, 209, 2009). No measured shift was compared for Sn.", "limits": "There is no silicon channel, gate metal or fixed charge, and the layer was put at the interface by hand. The potentials have no explicit long-range electrostatics. PET-MAD's energies favour large dipoles more than r²SCAN's do, so it probably exaggerates differences between layers. The slab's free faces can set its gap. The melt's height is fixed by an assumed volume for each oxide, which the added thickness mostly repeats.", "note": "This is one small glass. Its step scatters from glass to glass by 0.6 to 1.2 V, depending on the layer, so only the mean of many is a prediction. A state's shares are as our DFT code divides it among the atoms, and another division would give other shares.", "caution": "Some of these results are doubtful; see the notes after them.", "zero_of_the_shifts": "The blank only adds HfO₂ to HfO₂, which should shift nothing, yet its vacuum step lies 0.26 ± 0.05 V from that of the stack with no layer, for an unknown cause. So the zero of these shifts is unsure by about that much, and those from the blank were mostly more negative than the measured ones. This layer's mean shift is negative from the blank and positive from the stack with no layer, so the calculation doesn't show which way it moves a threshold.", "threshold_shift_of_all_cells_V": {"mean": -0.231, "standard_error": 0.069, "cells": 121, "mean_from_the_stack_with_no_layer": 0.03}, "r2SCAN": {"vacuum_step_hafnia_less_silica_eV": -1.475, "slab_gap_eV": 3.464, "highest_filled_state_shares": {"O": 0.94, "Si": 0.0, "Hf": 0.05, "Dy": 0.0, "Sn": 0.0}, "lowest_empty_state_shares": {"O": 0.62, "Si": 0.01, "Hf": 0.06, "Dy": 0.04, "Sn": 0.27}, "threshold_shift_V": -0.431, "largest_force_left_eV_per_angstrom": 0.297, "dopants": {"Dy": {"effective_coordination_number": 5.75, "oxygen_bond_angstrom": 2.286, "share_of_its_oxygens_on_Si": 0.3, "share_of_its_oxygens_on_Hf": 0.65}, "Sn": {"effective_coordination_number": 5.31, "oxygen_bond_angstrom": 2.043, "share_of_its_oxygens_on_Si": 0.11, "share_of_its_oxygens_on_Hf": 0.72}}, "Si_O_Si_bridges": 43, "oxygens_on_one_Si": 10, "O_O_bonds": 0}, "structure_from_the_learned_potentials": {"cell_angstrom": [10.5, 10.5, 29.0], "elements": "O O O O O Si O Si O O O O Si O Si O Si O Si O O O O Si O Si Si Si O Si O O O Si O Si Si O Si Si O O Si O O Si O Si O O O O O O O Si Si O O O O Si O O O O O O Si O O Si O Hf O O O O Hf Hf O O Hf O O Hf O O Hf O Hf O O O O O Hf O Hf O O O O O O O Hf O O O Hf Hf Hf O O Hf O Hf Hf O O O Hf Hf Hf O O O O O O Hf Hf Hf O O Hf O O O O O O Hf O Dy Dy O O O O O O O Sn Sn Sn O O O O Dy Dy O O Sn", "tags": "0001011101010110011000000001011011100000001011011100110001011111101111011222212112112211212122221211222212212112211212122211112221121112111112121111111111111111111111", "positions_angstrom": [[1.98, 3.914, 7.795], [7.871, 2.614, 7.913], [5.545, 5.747, 6.417], [4.152, 8.754, 12.337], [4.013, 0.08, 5.837], [0.623, 0.774, 12.209], [5.246, 6.387, 12.65], [2.47, 4.976, 10.902], [9.98, 6.447, 5.035], [6.701, 2.92, 12.095], [4.756, 4.007, 8.184], [5.591, 1.992, 9.662], [0.583, 4.335, 8.524], [7.006, 9.897, 9.372], [4.332, 10.305, 11.814], [0.914, 9.46, 8.774], [7.845, 2.907, 6.298], [3.524, 3.771, 10.48], [2.014, 0.057, 9.48], [8.814, 4.104, 5.776], [8.344, 1.584, 5.462], [6.611, 7.559, 8.094], [1.002, 4.284, 5.381], [5.262, 9.753, 6.453], [1.362, 9.98, 6.26], [8.335, 0.04, 5.985], [10.143, 5.045, 5.875], [7.241, 4.206, 11.268], [5.351, 8.254, 5.829], [6.553, 5.801, 13.481], [9.622, 0.219, 12.727], [2.798, 0.661, 8.088], [1.874, 4.677, 12.395], [6.667, 0.807, 10.135], [0.138, 4.081, 14.46], [9.176, 7.733, 5.673], [5.084, 4.227, 6.615], [10.095, 8.07, 6.97], [2.203, 3.553, 6.207], [0.196, 9.522, 7.326], [6.27, 3.27, 6.047], [4.989, 9.603, 8.04], [1.305, 3.511, 13.363], [9.394, 0.018, 7.24], [8.178, 1.446, 10.147], [4.949, 3.515, 9.687], [2.123, 1.965, 5.902], [4.492, 7.333, 11.559], [7.608, 5.391, 12.295], [5.985, 4.593, 10.316], [6.756, 10.362, 6.324], [8.835, 9.25, 5.056], [4.356, 0.884, 13.099], [5.309, 7.906, 10.262], [10.26, 2.956, 8.697], [2.582, 0.539, 6.489], [6.294, 7.138, 6.546], [3.334, 10.374, 10.492], [7.734, 7.048, 5.866], [6.289, 4.377, 14.346], [8.498, 3.966, 10.265], [8.958, 0.357, 14.224], [10.279, 0.803, 15.151], [3.235, 6.431, 10.999], [0.949, 0.692, 10.583], [10.331, 5.324, 7.478], [0.545, 2.394, 12.488], [1.169, 5.014, 9.897], [8.743, 2.703, 9.272], [2.447, 2.914, 14.334], [3.7, 4.014, 5.798], [5.958, 8.713, 9.014], [8.589, 9.538, 15.16], [1.764, 7.416, 22.437], [5.261, 0.733, 23.965], [0.013, 1.047, 22.139], [5.26, 3.54, 23.903], [1.66, 10.212, 19.951], [8.764, 2.166, 22.432], [5.239, 1.17, 18.737], [2.447, 6.108, 15.641], [1.761, 0.734, 23.96], [3.501, 3.965, 19.824], [1.884, 9.214, 16.005], [5.265, 8.794, 23.911], [5.265, 7.418, 22.442], [5.181, 6.814, 16.474], [8.799, 10.196, 19.964], [3.514, 10.082, 23.536], [1.712, 7.795, 20.331], [0.015, 10.084, 23.535], [8.741, 2.425, 16.668], [3.513, 1.048, 22.145], [8.764, 5.981, 23.962], [5.259, 5.98, 23.965], [7.018, 8.826, 21.96], [1.865, 1.189, 18.605], [0.013, 6.3, 22.143], [5.91, 2.183, 13.758], [5.292, 7.703, 20.214], [1.762, 5.98, 23.958], [3.513, 6.301, 22.142], [1.76, 3.541, 23.898], [7.013, 6.301, 22.15], [1.928, 1.638, 16.553], [3.507, 3.57, 21.948], [0.011, 4.83, 23.527], [6.965, 0.1, 18.202], [0.013, 8.821, 21.957], [8.725, 7.636, 20.229], [0.182, 3.824, 19.902], [3.51, 4.83, 23.529], [5.262, 2.166, 22.436], [8.625, 2.421, 20.248], [4.545, 9.284, 15.446], [7.015, 10.084, 23.541], [5.304, 2.439, 20.32], [1.762, 2.165, 22.429], [7.03, 9.126, 19.807], [1.767, 8.792, 23.906], [8.762, 3.542, 23.901], [0.008, 3.572, 21.944], [0.038, 8.954, 19.783], [5.184, 6.45, 18.532], [8.698, 1.267, 18.573], [3.572, 0.017, 18.325], [7.012, 3.575, 21.95], [7.014, 1.051, 22.151], [8.765, 8.793, 23.914], [1.74, 4.937, 19.829], [3.565, 2.519, 18.356], [7.012, 4.831, 23.534], [6.968, 3.896, 19.868], [3.416, 9.018, 19.835], [10.412, 10.437, 17.974], [8.768, 0.734, 23.962], [10.413, 9.152, 16.262], [10.355, 7.478, 15.238], [5.27, 5.011, 20.161], [3.9, 4.998, 18.052], [1.843, 2.404, 20.302], [3.522, 8.824, 21.955], [5.293, 10.211, 20.124], [8.765, 7.42, 22.442], [8.971, 4.911, 19.648], [3.306, 3.736, 16.33], [7.272, 4.019, 16.422], [6.912, 5.287, 18.225], [7.58, 1.235, 14.211], [3.556, 7.811, 18.23], [1.758, 0.077, 13.09], [10.159, 7.877, 17.985], [7.124, 6.911, 14.459], [5.895, 0.152, 11.418], [0.42, 5.722, 15.765], [8.664, 6.514, 18.429], [0.156, 2.553, 16.178], [5.024, 2.388, 15.571], [6.8, 2.657, 18.267], [9.072, 5.438, 16.713], [0.073, 2.382, 18.457], [6.582, 8.42, 15.806], [2.925, 0.466, 14.837], [7.112, 7.885, 18.089], [1.097, 4.198, 16.9], [3.383, 7.803, 16.2]]}, "structure_after_r2SCAN": {"cell_angstrom": [10.5, 10.5, 29.0], "elements": "O O O O O Si O Si O O O O Si O Si O Si O Si O O O O Si O Si Si Si O Si O O O Si O Si Si O Si Si O O Si O O Si O Si O O O O O O O Si Si O O O O Si O O O O O O Si O O Si O Hf O O O O Hf Hf O O Hf O O Hf O O Hf O Hf O O O O O Hf O Hf O O O O O O O Hf O O O Hf Hf Hf O O Hf O Hf Hf O O O Hf Hf Hf O O O O O O Hf Hf Hf O O Hf O O O O O O Hf O Dy Dy O O O O O O O Sn Sn Sn O O O O Dy Dy O O Sn", "tags": "0001011101010110011000000001011011100000001011011100110001011111101111011222212112112211212122221211222212212112211212122211112221121112111112121111111111111111111111", "positions_angstrom": [[1.98, 3.914, 7.795], [7.871, 2.614, 7.913], [5.545, 5.747, 6.417], [4.077, 8.828, 12.274], [4.013, 0.08, 5.837], [0.59, 0.953, 12.067], [5.231, 6.564, 12.66], [2.495, 5.098, 10.787], [9.98, 6.447, 5.035], [6.69, 2.929, 12.059], [4.756, 4.007, 8.184], [5.571, 2.017, 9.679], [0.583, 4.335, 8.524], [7.051, 9.956, 9.295], [4.303, 10.36, 11.714], [0.914, 9.46, 8.774], [7.845, 2.907, 6.298], [3.504, 3.829, 10.459], [1.99, 0.083, 9.437], [8.814, 4.104, 5.776], [8.344, 1.584, 5.462], [6.611, 7.559, 8.094], [1.002, 4.284, 5.381], [5.262, 9.753, 6.453], [1.362, 9.98, 6.26], [8.335, 0.04, 5.985], [10.143, 5.045, 5.875], [7.218, 4.208, 11.233], [5.351, 8.254, 5.829], [6.436, 5.783, 13.42], [9.556, 0.432, 12.502], [2.798, 0.661, 8.088], [1.855, 4.937, 12.263], [6.673, 0.833, 10.104], [0.115, 4.296, 14.176], [9.176, 7.733, 5.673], [5.084, 4.227, 6.615], [10.095, 8.07, 6.97], [2.203, 3.553, 6.207], [0.196, 9.522, 7.326], [6.27, 3.27, 6.047], [4.989, 9.603, 8.04], [1.303, 3.702, 13.125], [9.394, 0.018, 7.24], [8.175, 1.483, 10.151], [4.932, 3.539, 9.686], [2.123, 1.965, 5.902], [4.49, 7.44, 11.495], [7.538, 5.384, 12.291], [5.958, 4.63, 10.311], [6.756, 10.362, 6.324], [8.835, 9.25, 5.056], [4.294, 1.024, 12.892], [5.41, 7.991, 10.281], [10.26, 2.956, 8.697], [2.582, 0.539, 6.489], [6.294, 7.138, 6.546], [3.298, 10.386, 10.428], [7.734, 7.048, 5.866], [5.944, 4.388, 14.223], [8.482, 3.999, 10.24], [8.853, 0.478, 13.974], [10.087, 0.987, 14.957], [3.309, 6.52, 10.844], [0.939, 0.814, 10.461], [10.331, 5.324, 7.478], [0.53, 2.59, 12.26], [1.174, 5.105, 9.827], [8.743, 2.722, 9.264], [2.496, 3.125, 14.024], [3.7, 4.014, 5.798], [6.009, 8.754, 8.989], [8.571, 9.577, 14.792], [1.672, 7.821, 21.999], [5.169, 1.138, 23.527], [-0.079, 1.452, 21.7], [5.168, 3.945, 23.464], [1.622, 10.618, 19.617], [8.672, 2.571, 21.994], [5.134, 1.58, 18.157], [2.473, 6.34, 15.23], [1.669, 1.138, 23.522], [3.396, 4.332, 19.405], [1.886, 9.438, 15.731], [5.173, 9.198, 23.473], [5.172, 7.822, 22.003], [5.125, 7.03, 16.102], [8.692, 10.606, 19.527], [3.422, 10.487, 23.098], [1.628, 8.191, 19.882], [-0.077, 10.489, 23.096], [8.654, 2.841, 16.21], [3.421, 1.453, 21.706], [8.672, 6.386, 23.524], [5.166, 6.385, 23.526], [6.925, 9.23, 21.521], [1.753, 1.538, 18.226], [-0.079, 6.705, 21.704], [5.786, 2.231, 13.693], [5.229, 8.111, 19.801], [1.67, 6.385, 23.52], [3.421, 6.705, 21.704], [1.668, 3.946, 23.459], [6.92, 6.706, 21.711], [1.793, 1.904, 16.18], [3.414, 3.975, 21.509], [-0.082, 5.234, 23.089], [6.889, 0.502, 17.741], [-0.079, 9.226, 21.518], [8.644, 8.062, 19.83], [0.099, 4.219, 19.466], [3.417, 5.235, 23.09], [5.17, 2.571, 21.997], [8.499, 2.803, 19.811], [4.583, 9.485, 15.118], [6.922, 10.488, 23.102], [5.218, 2.813, 19.834], [1.67, 2.57, 21.991], [6.924, 9.551, 19.36], [1.674, 9.196, 23.468], [8.67, 3.947, 23.463], [-0.084, 3.976, 21.506], [-0.018, 9.376, 19.381], [5.102, 6.79, 18.179], [8.577, 1.656, 18.151], [3.445, 0.378, 17.844], [6.919, 3.979, 21.511], [6.921, 1.456, 21.713], [8.673, 9.198, 23.476], [1.649, 5.332, 19.397], [3.422, 2.883, 17.948], [6.919, 5.236, 23.095], [6.862, 4.262, 19.453], [3.352, 9.413, 19.387], [10.414, 10.757, 17.632], [8.676, 1.139, 23.524], [10.416, 9.411, 15.915], [10.418, 7.724, 14.886], [5.17, 5.398, 19.777], [3.841, 5.335, 17.661], [1.727, 2.811, 19.881], [3.43, 9.229, 21.517], [5.188, 10.625, 19.597], [8.672, 7.824, 22.004], [8.889, 5.311, 19.344], [3.306, 4.009, 15.955], [7.363, 4.584, 16.063], [6.888, 5.725, 17.894], [7.412, 1.215, 14.056], [3.518, 8.144, 17.83], [1.677, 0.287, 13.014], [10.111, 8.23, 17.627], [7.181, 6.627, 14.549], [5.89, 0.109, 11.345], [0.472, 5.987, 15.452], [8.627, 6.91, 18.122], [0.075, 2.844, 15.824], [4.769, 2.186, 15.483], [6.723, 3.098, 17.793], [9.2, 5.767, 16.519], [-0.054, 2.737, 18.043], [6.573, 8.564, 15.434], [2.977, 0.696, 14.718], [7.067, 8.279, 17.66], [1.143, 4.451, 16.545], [3.364, 8.032, 15.807]]}, "notes_on_the_results": {"known_limit": "Where our DFT code holds a lanthanide's 4f shell in the core, it uses pslibrary's PAW files with an added f projector. That projector was set by agreement with VASP, so a repeat in VASP isn't wholly independent. "}, "run_times": ["melt and quench of 2 cells with the learned potential PET-MAD, 64 runs (166 atoms): 2,540 to 7,335 s each on 4 vCPUs (AMD EPYC, Intel Xeon).", "r²SCAN relaxation in our DFT code, 127 runs (166 atoms): 110 to 2,167 s each on 16 vCPUs (AMD EPYC, Intel Xeon).", "HSE06 single point in our DFT code, 3 runs (166 atoms): 571 to 743 s each on 16 vCPUs (AMD EPYC)."]}